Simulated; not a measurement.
{"formula": "Ba4Cu2O7", "space_group": "P2_1/c", "property": "relaxed structure and formation energy", "method": {"name": "r²SCAN", "program": "dft", "known_error": "On oxides and halides in our tests, it missed measured formation enthalpies by 0.07 eV per atom and volumes by 1% on average."}, "notes": ["A learned potential took the relaxation's first steps, and DFT finished it. No distortion of lower symmetry was looked for, except any that an order of spins or orbitals brings, so the crystal may be unstable against one.", "The hull is built from a list of measured and predicted phases of these elements, in the same method. Most of those were relaxed by a learned potential and then loosely by DFT, which in a few left the potential's cell as it was.", "In our tests the cohesive energies of 22 transition metals missed by 0.4 eV per atom on average, and a compound carries its elements' errors in proportion.", "A label such as Ba1 counts that element's sites, in the structure's order.", "The formation energy is relative to bcc Ba, fcc Cu and O₂ molecules.", "Our list of phases has no other structure of this formula, so none was compared.", "In our tests on oxides and fluorides of Cu or Ag that is beyond divalent, the gap in r²SCAN was typically 45 to 65% narrower than HSE06's, which may itself be too wide."], "structure": {"cell": {"a": 7.015, "b": 5.729, "c": 11.351, "beta": 113.9}, "sites": [["Ba", "4e", 0.287, 0.2409, 0.9388], ["Ba", "4e", 0.2871, 0.7364, 0.7049], ["Cu", "4e", 0.0002, 0.745, 0.3836], ["O", "2a", 0, 0, 0], ["O", "4e", -0.0001, 0.0203, 0.7234], ["O", "4e", 0.2938, 0.24, 0.6853], ["O", "4e", 0.2943, 0.743, 0.9614]], "relaxed_in": "r²SCAN", "before_relaxation": {"source": "a guess, made by putting other elements into another crystal's structure, and relaxing or resizing it with learned potentials", "space_group": "P2_1/c", "cell": {"a": 7.022, "b": 5.737, "c": 11.361, "beta": 113.91}, "sites": [["Ba", "4e", 0.2862, 0.2436, 0.9392], ["Ba", "4e", 0.2865, 0.7401, 0.7042], ["Cu", "4e", 0.0002, 0.7422, 0.3835], ["O", "2a", 0, 0, 0], ["O", "4e", 0.0001, 0.0237, 0.7234], ["O", "4e", 0.2958, 0.2416, 0.6854], ["O", "4e", 0.296, 0.7429, 0.9627]]}}, "values": {"formation_energy_eV_per_atom": -2.115, "energy_above_hull_meV_per_atom": 0, "cohesive_energy_eV_per_atom": 4.87, "band_gap_eV": 1.05, "gap_is_direct": false, "least_direct_gap_eV": 1.08, "density_g_per_cm3": 6.28, "volume_Å3_per_atom": 16.04, "magnetic_order": "none", "dimensions_of_bonding": 3, "is_polar": false, "nearest_neighbours_Å": {"Cu–O": 1.81, "Ba–O": 2.65}, "neighbours": {"Ba1 and Ba2": "8 O at 2.65 to 2.90 Å", "Cu": "5 O (4 at 1.81 to 1.93 and 1 at 2.37 Å) [CuO₅ square pyramid]", "O1": "2 Cu at 1.93 Å (180° apart) and 4 Ba (2 at 2.74 and 2 at 2.75 Å)", "O2": "2 Cu at 1.81 and 2.37 Å (172° apart) and 4 Ba at 2.65 to 2.76 Å", "O3 and O4": "1 Cu at 1.89 Å and 5 Ba at 2.69 to 2.90 Å"}, "shortest_distances_of_other_pairs_Å": {"Ba–Cu": 3.32, "Ba–Ba": 3.68, "Cu–Cu": 3.86}, "lowest_mixture_of_other_formulas": [{"formula": "Ba2CuO3", "space_group": "Immm", "share_of_atoms": 0.646, "formation_energy_eV_per_atom": -2.188, "structure_is_from": "the Materials Project"}, {"formula": "BaO2", "space_group": "I4/mmm", "share_of_atoms": 0.185, "formation_energy_eV_per_atom": -2.087, "structure_is_from": "the Materials Project"}, {"formula": "Ba2Cu3O6", "space_group": "P2/m", "share_of_atoms": 0.169, "formation_energy_eV_per_atom": -1.609, "structure_is_from": "Alexandria"}], "energy_above_that_mixture_meV_per_atom": -43}, "notes_on_the_results": {"notes": ["The relaxed crystal is itself among the listed phases, one built by analogy with a form of Sr₄Cu₂O₇.", "No lower state came from starting with parallel or opposed spins.", "The band gap is indirect, from a point near k = (0.12, 0.37, 0.38) to a point near k = (0.5, 0.39, 0). The least direct gap lies at a point near k = (0.07, 0.37, −0.35). Here k is in the reciprocal axes of the conventional cell."]}, "run_times": {"relaxation_and_ground_state": ["The learned potential PET-MAD, first guess at the structure, which DFT may not use (26 atoms): 9 s on 4 vCPUs (Intel Xeon).", "r²SCAN single point, 3 runs (26 atoms): from 10 s (96 k-points) to 39 s (24 k-points, spin-polarised, light settings) on 16 vCPUs (AMD EPYC), summing to 67 s.", "r²SCAN single point (26 atoms, 24 k-points, light settings): 10 s on 4 vCPUs (AMD EPYC).", "r²SCAN relaxation (26 atoms, 24 k-points, 6 steps): 26 s on 16 vCPUs (AMD EPYC).", "r²SCAN single point with band energies, 3 runs (26 atoms, 24 k-points): from 13 s (bands at 30 k-points) to 19 s (bands at 77 k-points) on 16 vCPUs (AMD EPYC), summing to 49 s.", "Together these used 39 vCPU-minutes."]}}